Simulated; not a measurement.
{"material": "amorphous SiO₂/largely crystalline HfO₂ with an oxide layer of 50% Al and 50% Ra", "family": "dipole layers between amorphous silica and largely crystalline hafnia", "design": {"dopant": "Ra", "codopant": "Al", "share": 50}, "added_cations_1e14_per_cm2": {"Al": 3.63, "Ra": 3.63}, "method": "Learned potentials made this structure. NEP89 quenched the two films, and PET-MAD relaxed them, and then, with every mass set to 25 u, melted the middle of the stack at 5000 K, held it at 3200 K for 4.5 ps, cooled it to 1400 K in 9 ps and then to 100 K, and relaxed it. r²SCAN at 500 eV (PAW, Γ point, dipole correction) then relaxed it for up to 12 steps, towards 0.12 eV/Å. Atoms tagged 0 stayed where the potentials put them, and those tagged 2 moved as one body. The undoped stacks' and crystalline oxides' values were calculated beforehand in the DFT code, with the same PAW files. A threshold shift is the vacuum step of a blank, which is the same stack with a layer of HfO₂, less this stack's.", "check_against_measurements": "This method missed its check: for six elements, differences between mean shifts were 0.32 V off, where 0.25 was allowed and predicting no change gives 0.44. That supports a large change's direction, and not its size. The other quantities are unchecked. Measured with Al alone, in other stacks: +40 mV for each 10¹⁴/cm² (Suarez-Segovia et al., IEEE Electron Device Letters), and +0.12 V for 0.56 nm of its oxide (Zheng et al., IEEE Transactions on Electron Devices, 2022). No measured shift was compared for Ra.", "limits": "There is no silicon channel, gate metal or fixed charge, and the layer was put at the interface by hand. The potentials have no explicit long-range electrostatics. PET-MAD's energies favour large dipoles more than r²SCAN's do, so it probably exaggerates differences between layers. The slab's free faces can set its gap. The melt's height is fixed by an assumed volume for each oxide, which the added thickness mostly repeats.", "note": "This is one small glass. Its step scatters from glass to glass by 0.6 to 1.2 V, depending on the layer, so only the mean of many is a prediction. A state's shares are as the DFT code divides it among the atoms, and another division would give other shares.", "zero_of_the_shifts": "The blank only adds HfO₂ to HfO₂, which should shift nothing, yet its vacuum step lies 0.26 ± 0.05 V from that of the stack with no layer, for an unknown cause. So the zero of these shifts is unsure by about that much, and those from the blank were mostly more negative than the measured ones.", "threshold_shift_of_all_cells_V": {"mean": -0.494, "standard_error": 0.077, "cells": 127, "mean_from_the_stack_with_no_layer": -0.227}, "r2SCAN": {"vacuum_step_hafnia_less_silica_eV": -1.894, "slab_gap_eV": 3.313, "highest_filled_state_shares": {"O": 0.94, "Si": 0.05, "Hf": 0.0, "Al": 0.0, "Ra": 0.02}, "lowest_empty_state_shares": {"O": 0.58, "Si": 0.01, "Hf": 0.23, "Al": 0.03, "Ra": 0.15}, "threshold_shift_V": 0.506, "largest_force_left_eV_per_angstrom": 0.042, "dopants": {"Al": {"effective_coordination_number": 3.96, "oxygen_bond_angstrom": 1.772, "share_of_its_oxygens_on_Si": 0.15, "share_of_its_oxygens_on_Hf": 0.85}, "Ra": {"effective_coordination_number": 6.66, "oxygen_bond_angstrom": 2.888, "share_of_its_oxygens_on_Si": 0.22, "share_of_its_oxygens_on_Hf": 0.78}}, "Si_O_Si_bridges": 45, "oxygens_on_one_Si": 6, "O_O_bonds": 0}, "structure_from_the_learned_potentials": {"cell_angstrom": [10.5, 10.5, 29.0], "elements": "O O O Si O O Si Si O O O O O O Si O O Si Si O O O Si O O Si Si Si Si O O O Si Si O O O O O O O O O Si O Si O O O O O O Si Si Si O Si O Si O Si O O Si O Si Si O O O O O O O Hf O O O Hf O O O Hf O O O O Hf Hf Hf O Hf Hf Hf O Hf Hf O Hf O Hf Hf O O O Hf Hf O O O O O Hf O O O Hf O O O Hf Hf O Hf O Hf Hf O O O O O O O O O Hf O O O O O O O Al Al Ra O O O O O Al Al Ra O Ra O Ra O O O", "tags": "001010111011001110000110000011110101011110001100110011000111111100001100212122211211121222112121112111212212211112122212222121111112221122221212111111111111111111", "positions_angstrom": [[1.993, 1.491, 8.724], [4.124, 2.274, 7.327], [1.964, 9.121, 12.176], [9.264, 4.665, 5.803], [8.866, 9.013, 9.933], [5.684, 2.677, 5.296], [4.553, 9.912, 9.377], [3.71, 2.088, 10.807], [8.194, 0.954, 10.174], [8.797, 4.752, 7.358], [9.772, 10.323, 12.152], [0.789, 5.728, 9.547], [2.145, 7.383, 7.787], [10.11, 0.345, 8.479], [6.852, 5.665, 10.464], [2.338, 1.678, 11.607], [3.554, 3.279, 9.682], [0.971, 0.713, 7.717], [4.201, 2.12, 5.721], [4.209, 0.537, 5.359], [8.827, 8.846, 5.812], [4.862, 2.467, 11.863], [8.688, 10.36, 9.06], [0.707, 1.694, 6.434], [6.186, 9.282, 5.792], [2.077, 8.446, 6.555], [9.853, 7.606, 6.122], [4.667, 9.713, 6.18], [6.055, 3.429, 12.337], [5.038, 8.203, 12.479], [8.348, 5.908, 11.079], [6.806, 4.846, 9.054], [0.854, 7.152, 8.752], [9.25, 6.278, 12.383], [7.365, 2.613, 7.426], [6.01, 4.84, 11.579], [4.688, 10.034, 7.769], [3.488, 8.819, 9.917], [2.475, 6.684, 11.285], [0.975, 8.285, 9.903], [7.43, 8.817, 12.074], [10.065, 7.369, 7.749], [2.804, 2.816, 5.148], [7.881, 3.848, 8.344], [4.206, 0.848, 9.964], [8.666, 2.34, 10.862], [1.689, 9.894, 7.159], [1.978, 3.761, 7.425], [0.172, 5.544, 12.219], [6.185, 7.094, 10.297], [3.549, 8.567, 5.879], [7.71, 10.076, 7.816], [1.166, 2.736, 12.009], [1.34, 5.55, 11.078], [2.926, 2.761, 8.294], [8.186, 3.61, 5.13], [1.425, 3.113, 6.04], [5.935, 9.556, 10.118], [8.931, 9.106, 11.54], [10.147, 2.451, 11.514], [6.017, 8.408, 11.267], [8.58, 5.917, 13.785], [7.561, 2.764, 12.04], [2.305, 8.276, 10.876], [9.304, 6.249, 5.386], [7.235, 2.443, 5.804], [7.643, 9.903, 6.205], [7.726, 0.898, 5.514], [8.746, 3.346, 9.606], [1.852, 4.062, 11.384], [0.268, 4.088, 5.469], [0.856, 7.983, 5.571], [8.369, 4.838, 23.818], [1.235, 8.021, 14.834], [1.825, 3.085, 23.442], [5.765, 3.717, 13.908], [8.367, 1.339, 23.813], [0.354, 10.086, 22.056], [9.74, 8.335, 22.343], [4.078, 8.196, 15.685], [9.757, 7.366, 19.616], [0.352, 3.087, 22.055], [3.086, 9.995, 19.7], [2.034, 7.519, 17.203], [5.944, 4.214, 16.409], [3.076, 10.093, 21.859], [6.997, 9.342, 16.774], [1.826, 10.086, 23.444], [1.826, 6.585, 23.438], [7.076, 6.586, 23.446], [0.966, 2.386, 16.316], [10.497, 1.33, 18.119], [4.492, 8.338, 22.34], [2.483, 9.376, 16.069], [3.12, 8.338, 23.81], [8.902, 9.718, 16.473], [5.745, 4.706, 18.288], [6.573, 3.037, 19.041], [7.072, 3.085, 23.442], [3.417, 2.702, 15.426], [8.446, 3.171, 19.737], [2.064, 3.948, 17.075], [0.677, 1.337, 23.87], [7.565, 5.728, 18.391], [3.12, 4.835, 23.808], [9.74, 1.336, 22.343], [0.515, 9.439, 13.476], [5.929, 8.34, 23.87], [5.602, 3.085, 22.052], [9.392, 3.585, 17.992], [3.494, 10.131, 17.685], [1.048, 2.761, 13.628], [0.361, 8.724, 18.649], [3.078, 6.588, 21.854], [4.558, 6.5, 18.097], [5.604, 6.588, 22.056], [4.487, 1.335, 22.342], [0.679, 4.839, 23.868], [9.551, 4.787, 20.237], [8.328, 10.086, 21.859], [7.075, 10.086, 23.442], [9.738, 4.836, 22.343], [8.37, 8.336, 23.816], [3.125, 3.147, 19.773], [0.679, 8.333, 23.869], [3.191, 6.622, 19.719], [9.568, 5.696, 18.43], [9.31, 9.331, 14.628], [1.221, 0.064, 19.315], [9.238, 9.892, 18.597], [9.568, 1.608, 19.983], [8.326, 6.586, 21.86], [0.354, 6.586, 22.048], [5.928, 4.836, 23.867], [0.647, 9.973, 16.915], [2.042, 5.19, 18.854], [4.491, 4.836, 22.338], [5.926, 1.336, 23.869], [3.073, 3.082, 21.855], [3.118, 1.338, 23.818], [4.384, 4.849, 20.197], [8.324, 3.09, 21.858], [0.493, 5.269, 16.515], [5.606, 10.087, 22.05], [4.63, 3.995, 15.24], [1.922, 1.925, 14.875], [9.053, 3.562, 15.039], [4.012, 1.343, 20.097], [9.767, 7.86, 12.261], [8.915, 1.202, 16.694], [1.546, 2.668, 18.718], [1.924, 0.183, 14.594], [0.654, 6.98, 16.096], [3.635, 6.818, 16.624], [7.137, 8.33, 19.461], [3.964, 3.48, 17.981], [6.499, 7.645, 14.503], [4.414, 8.386, 20.183], [5.71, 1.165, 17.109], [1.936, 8.19, 19.83], [3.419, 5.256, 15.834], [9.789, 7.557, 17.056]]}, "structure_after_r2SCAN": {"cell_angstrom": [10.5, 10.5, 29.0], "elements": "O O O Si O O Si Si O O O O O O Si O O Si Si O O O Si O O Si Si Si Si O O O Si Si O O O O O O O O O Si O Si O O O O O O Si Si Si O Si O Si O Si O O Si O Si Si O O O O O O O Hf O O O Hf O O O Hf O O O O Hf Hf Hf O Hf Hf Hf O Hf Hf O Hf O Hf Hf O O O Hf Hf O O O O O Hf O O O Hf O O O Hf Hf O Hf O Hf Hf O O O O O O O O O Hf O O O O O O O Al Al Ra O O O O O Al Al Ra O Ra O Ra O O O", "tags": "001010111011001110000110000011110101011110001100110011000111111100001100212122211211121222112121112111212212211112122212222121111112221122221212111111111111111111", "positions_angstrom": [[1.993, 1.491, 8.724], [4.124, 2.274, 7.327], [2.007, 9.027, 12.197], [9.264, 4.665, 5.803], [8.916, 9.001, 9.94], [5.684, 2.677, 5.296], [4.58, 9.893, 9.371], [3.747, 2.064, 10.798], [8.21, 0.931, 10.182], [8.797, 4.752, 7.358], [9.843, 10.258, 12.199], [0.795, 5.717, 9.536], [2.145, 7.383, 7.787], [10.11, 0.345, 8.479], [6.879, 5.64, 10.486], [2.379, 1.631, 11.588], [3.578, 3.258, 9.679], [0.971, 0.713, 7.717], [4.201, 2.12, 5.721], [4.209, 0.537, 5.359], [8.827, 8.846, 5.812], [4.902, 2.436, 11.854], [8.696, 10.342, 9.064], [0.707, 1.694, 6.434], [6.186, 9.282, 5.792], [2.077, 8.446, 6.555], [9.853, 7.606, 6.122], [4.667, 9.713, 6.18], [6.102, 3.393, 12.335], [5.045, 8.268, 12.431], [8.376, 5.841, 11.107], [6.817, 4.841, 9.064], [0.854, 7.152, 8.752], [9.285, 6.206, 12.41], [7.365, 2.613, 7.426], [6.02, 4.803, 11.574], [4.688, 10.034, 7.769], [3.52, 8.794, 9.905], [2.531, 6.62, 11.244], [1.009, 8.257, 9.922], [7.463, 8.84, 12.058], [10.065, 7.369, 7.749], [2.804, 2.816, 5.148], [7.881, 3.848, 8.344], [4.24, 0.826, 9.955], [8.701, 2.322, 10.845], [1.689, 9.894, 7.159], [1.978, 3.761, 7.425], [0.224, 5.52, 12.214], [6.246, 7.084, 10.33], [3.549, 8.567, 5.879], [7.71, 10.076, 7.816], [1.2, 2.673, 12.002], [1.37, 5.506, 11.058], [2.926, 2.761, 8.294], [8.186, 3.61, 5.13], [1.425, 3.113, 6.04], [5.983, 9.536, 10.064], [8.982, 9.072, 11.554], [10.187, 2.407, 11.484], [6.057, 8.426, 11.247], [8.638, 5.833, 13.812], [7.604, 2.741, 12.023], [2.36, 8.221, 10.875], [9.304, 6.249, 5.386], [7.235, 2.443, 5.804], [7.643, 9.903, 6.205], [7.726, 0.898, 5.514], [8.767, 3.322, 9.584], [1.862, 4.011, 11.374], [0.268, 4.088, 5.469], [0.856, 7.983, 5.571], [8.573, 4.66, 23.831], [1.306, 7.891, 14.843], [2.028, 2.907, 23.455], [5.852, 3.638, 13.909], [8.57, 1.16, 23.826], [0.557, 9.908, 22.07], [9.943, 8.157, 22.356], [4.199, 8.034, 15.668], [9.961, 7.208, 19.672], [0.555, 2.909, 22.068], [3.28, 9.818, 19.691], [2.189, 7.372, 17.195], [6.119, 3.95, 16.441], [3.28, 9.915, 21.872], [7.155, 9.19, 16.856], [2.029, 9.908, 23.457], [2.029, 6.406, 23.451], [7.28, 6.407, 23.459], [1.099, 2.241, 16.325], [10.676, 1.159, 18.143], [4.695, 8.16, 22.353], [2.623, 9.228, 16.061], [3.323, 8.16, 23.823], [9.033, 9.568, 16.551], [5.94, 4.545, 18.293], [6.759, 2.905, 19.1], [7.276, 2.907, 23.456], [3.515, 2.576, 15.415], [8.645, 3.019, 19.753], [2.214, 3.782, 17.086], [0.88, 1.159, 23.883], [7.75, 5.553, 18.434], [3.323, 4.657, 23.821], [9.943, 1.158, 22.356], [0.582, 9.336, 13.519], [6.132, 8.162, 23.883], [5.805, 2.907, 22.065], [9.602, 3.438, 18.035], [3.625, 9.972, 17.685], [1.096, 2.642, 13.626], [0.546, 8.561, 18.687], [3.282, 6.409, 21.867], [4.736, 6.333, 18.103], [5.808, 6.41, 22.069], [4.69, 1.157, 22.356], [0.882, 4.661, 23.881], [9.749, 4.625, 20.272], [8.531, 9.908, 21.872], [7.278, 9.908, 23.455], [9.941, 4.658, 22.356], [8.573, 8.158, 23.829], [3.325, 2.961, 19.768], [0.882, 8.155, 23.882], [3.397, 6.444, 19.727], [9.758, 5.541, 18.466], [9.369, 9.241, 14.669], [1.416, -0.11, 19.359], [9.435, 9.728, 18.654], [9.755, 1.449, 20.013], [8.53, 6.408, 21.873], [0.558, 6.407, 22.061], [6.131, 4.658, 23.88], [0.811, 9.816, 16.955], [2.232, 5.016, 18.89], [4.694, 4.658, 22.351], [6.129, 1.157, 23.882], [3.276, 2.904, 21.868], [3.322, 1.16, 23.831], [4.586, 4.673, 20.215], [8.527, 2.912, 21.871], [0.662, 5.128, 16.552], [5.809, 9.909, 22.063], [4.771, 3.834, 15.276], [2.017, 1.812, 14.856], [9.134, 3.407, 15.087], [4.232, 1.157, 20.103], [9.763, 7.798, 12.274], [9.056, 1.05, 16.779], [1.734, 2.494, 18.731], [2.006, 0.064, 14.609], [0.797, 6.832, 16.118], [3.793, 6.673, 16.639], [7.341, 8.175, 19.523], [4.144, 3.301, 17.995], [6.615, 7.695, 14.427], [4.619, 8.212, 20.206], [5.868, 1.04, 17.246], [2.152, 8.015, 19.832], [3.593, 5.095, 15.89], [9.953, 7.4, 17.112]]}, "run_times": ["melt and quench of 2 cells with the learned potential PET-MAD, 64 runs (162 atoms): 1,942 to 4,843 s each on 4 vCPUs (AMD EPYC, Intel Xeon).", "r²SCAN relaxation, 128 runs (162 atoms): 213 to 3,487 s each on 16 vCPUs (AMD EPYC, Intel Xeon).", "HSE06 single point, 4 runs (162 atoms): 489 to 642 s each on 16 vCPUs (AMD EPYC)."]}